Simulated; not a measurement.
{"formula": "Ba3NiZn2", "space_group": "Pnma", "property": "orbital make-up of the electronic states", "method": {"name": "r²SCAN, with Löwdin's projections of the states", "program": "our DFT code", "known_error": "In our tests on 61 crystals, our DFT code and VASP agreed within 0.05 eV on a centre and 1 point on a share nine times in ten, but another choice of orbitals often changes a share by 10 to 60% of itself, and typically moves a centre by 0.1 eV, or by 0.3 for an early metal's d and 0.7 for a metal's p."}, "notes": ["Our DFT code projects the states on free atoms' orbitals, made orthogonal by Löwdin's method, and our own script averages over energy, so counts and shares are approximate.", "A shell's centre is the mean energy of the middle 80% of its filled states, over all its element's atoms, and its marks are the means around their 10% and 90% points. Its count includes its share of the bonds, so a formally empty shell has one too.", "In our tests against measurement (in arXiv:1505.05245 and arXiv:2007.11150), r²SCAN put the d states of Zn and Cd 1.6 to 3.2 eV too high.", "Energies are from the Fermi level, and states are counted down to −12 eV, or −17 for Ba 5p and Zn 3d. A shell may have gaps between its marks, so its centre is a mean and needn't be a level. Weight in a distant band can pull a mark far out, and the centre too.", "Densities of states are of both spins, and are converged to about 5%, except beside narrow peaks and in dips. Those at the Fermi level are averaged over about 0.1 eV, so beside a steep edge they take in its tail.", "The rest of the states lies in shells that aren't named, such as most elements' outer s, or in no orbital, as between the atoms. Most metals' empty p shells aren't projected on, so their neighbours' counts and shares take in part of that weight.", "The empty d shell of Ba is projected on for the shares, and not for the counts.", "The d shell of Ba is wide enough to take in part of the neighbours' states, so its weight at the Fermi level can be too high.", "These states are calculated without spin–orbit coupling, which would split Ba 5p."], "values": {"filled_shells": {"Ba 5p": {"electrons_per_atom": 6.0, "centre_eV": -14.32, "lower_mark_eV": -14.6, "upper_mark_eV": -14.0}, "Ni 3d": {"electrons_per_atom": 9.2, "centre_eV": -1.48, "lower_mark_eV": -1.8, "upper_mark_eV": -1.0}, "Zn 3d": {"electrons_per_atom": 10.0, "centre_eV": -7.35, "lower_mark_eV": -7.4, "upper_mark_eV": -7.3}}, "states_at_the_fermi_level_per_eV_per_atom": 0.88, "mean_states_per_eV_per_atom_in_ranges_from_the_fermi_level": {"−1.5 to 0 eV": 1.06, "−0.3 to 0 eV": 0.88, "0 to 0.3 eV": 0.85, "0 to 1.5 eV": 1.2}, "shares_at_the_fermi_level_percent": {"Ba 5d": 59, "Ni 3d": 10, "the rest": 30}, "states_at_the_fermi_level_per_eV_per_atom_of_its_element": {"Ba 5d": 1.05, "Ni 3d": 0.54, "Zn 3d": 0.007}}, "structure": {"cell": {"a": 14.172, "b": 4.433, "c": 13.469}, "sites": [["Ba", "4c", 0.0849, 0.25, 0.1343], ["Ba", "4c", 0.2049, 0.25, 0.8251], ["Ba", "4c", 0.4041, 0.25, 0.076], ["Ni", "4c", 0.133, 0.25, 0.3815], ["Zn", "4c", 0.2603, 0.25, 0.507], ["Zn", "4c", 0.4327, 0.25, 0.8296]], "relaxed_in": "r²SCAN", "starting_structure": "a calculated one from the Alexandria database"}, "ground_state": {"method": "r²SCAN", "program": "our DFT code", "energy_above_hull_meV_per_atom": 67, "magnetic_order": "none"}, "notes_on_the_results": {"notes": ["Within 1.5 eV of the Fermi level the density of states, per eV and atom and averaged over about 0.1 eV, is highest (3.72) at −1.45 eV. It stays above half of that from −1.73 to −1.27 eV, which reaches beyond those 1.5 eV. Within 1.5 eV of the Fermi level it is lowest (0.31) at −0.95 eV."]}, "run_times": {"this_property": ["Our DFT code, r²SCAN single point with density of states, 2 runs (24 atoms, 72 k-points, 375-point k-mesh for the density of states): 3.3 to 3.9 min each on 16 vCPUs (Intel Xeon).", "Of these, the runs added for the analysis of the shells (methods run: r²SCAN) used 53 vCPU-minutes.", "Of these, the runs added for the analysis of the Fermi level (methods run: r²SCAN) used 62 vCPU-minutes.", "A calculation may also rest on runs that weren't added for it."]}}